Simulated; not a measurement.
{"formula": "Ag2TeSe2S", "space_group": "Cc", "property": "Bader charges", "method": {"name": "r²SCAN+rVV10, with Bader's analysis of the density", "program": "our DFT code", "known_error": "In our tests on over 100 crystals, our DFT code's and VASP's mean charges of an element differed by 0.01 e in the median, and by about 0.3 e at most, in perchlorates, where our DFT code's match a calculation with all the electrons."}, "notes": ["A Bader charge is not an oxidation state: in a salt it's usually smaller, and in an alloy it also counts how the atoms share the space.", "Our own script averages the atoms' charges, and gives any maximum of the density on a bond between two like atoms of a non-metal or metalloid to those atoms.", "The values leave out spin–orbit coupling.", "The remaining notes are on the crystal's structure and ground state.", "r²SCAN+rVV10 puts Cu's and Ag's filled d levels too high, so such a compound's gap is typically 0.6 to 1.1 eV too narrow, and can close."], "caution": "The crystal's structure or ground state is in some doubt; see the notes after the results.", "structure": {"cell": {"a": 6.878, "b": 11.941, "c": 7.111, "beta": 109.35}, "sites": [["Ag", "4a", -0.0087, 0.0714, -0.014], ["Ag", "4a", 0, 0.2633, 0.5], ["Te", "4a", -0.0012, 0.4154, 1.0071], ["Se", "4a", 0.2067, 0.244, 0.1808], ["Se", "4a", 0.2404, 0.102, 0.7061], ["S", "4a", 0.2353, 0.4462, 0.7063]], "relaxed_in": "r²SCAN+rVV10", "starting_structure": "a calculated one from the Open Quantum Materials Database"}, "values": {"mean_charges_e": {"Ag": 0.4, "Te": 0.93, "Se": -0.52, "S": -0.69}, "mean_basin_volumes_Å3": {"Ag": 20.1, "Te": 22.9, "Se": 25.7, "S": 23.3}}, "ground_state": {"method": "r²SCAN+rVV10", "program": "our DFT code", "energy_above_hull_meV_per_atom": 15, "magnetic_order": "none"}, "notes_on_the_results": {"notes": ["The remaining notes are on the crystal's structure and ground state.", "The crystal's relaxation moved far from the starting structure.", "Another structure of this formula, one from OQMD in space group Cc too but with its atoms arranged differently, lies 12 meV per atom below the crystal."]}, "run_times": {"this_property": ["Our DFT code, r²SCAN+rVV10 single point with Bader charges (12 atoms, 160 k-points): 21 s on 16 vCPUs (AMD EPYC)."]}}